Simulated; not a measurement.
{"formula": "LaTiO2N", "space_group": "I2_12_12_1", "property": "electric field gradients and quadrupole couplings", "method": {"name": "r²SCAN", "program": "dft", "known_error": "In our tests on 74 crystals, 83 quadrupole couplings of various elements lay typically 10% from the measured ones, and within 25% four times in five, though small ones can be far off."}, "notes": ["The gradients are for atoms at rest. Vzz is the tensor's principal value of largest size. A coupling is the size of eQVzz/h, for the isotope's tabulated quadrupole moment Q (Stone, IAEA, INDC(NDS)-0833, 2021). A site's number counts its element's sites in the structure's order.", "The remaining notes are on the crystal's structure and ground state.", "The gap in r²SCAN is typically 20 to 30% too narrow, by our tests."], "caution": "Some of these results are doubtful; see the notes after them.", "structure": {"cell": {"a": 5.614, "b": 5.629, "c": 7.778}, "sites": [["La", "4b", 0.25, 0.0072, 0], ["Ti", "4a", 0.7302, 0, 0.25], ["O", "4b", 0.25, 0.5727, 0], ["O", "4c", 0, 0.25, 0.2062], ["N", "4c", 0, 0.25, 0.7849]], "relaxed_in": "r²SCAN", "starting_structure": "a calculated one from the Materials Project"}, "values": {"sites": {"La": {"Vzz_1e21_V_per_m2": -7.86, "asymmetry": 0.95, "isotope": "139La", "quadrupole_coupling_size_MHz": 39.2, "highest_NQR_line_MHz": 7.58}, "Ti": {"Vzz_1e21_V_per_m2": 2.32, "asymmetry": 0.8, "isotope": "49Ti", "quadrupole_coupling_size_MHz": 13.9, "highest_NQR_line_MHz": 2.76}, "O1": {"Vzz_1e21_V_per_m2": -1.25, "asymmetry": 0.66, "isotope": "17O", "quadrupole_coupling_size_MHz": 0.775, "highest_NQR_line_MHz": 0.217}, "O2": {"Vzz_1e21_V_per_m2": 0.9, "asymmetry": 0.54, "isotope": "17O", "quadrupole_coupling_size_MHz": 0.56, "highest_NQR_line_MHz": 0.16}, "N": {"Vzz_1e21_V_per_m2": -2.29, "asymmetry": 0.12, "Vzz_axis": "towards a neighbouring Ti", "isotope": "14N", "quadrupole_coupling_size_MHz": 1.13, "highest_NQR_line_MHz": 0.884}}}, "ground_state": {"method": "r²SCAN", "program": "dft", "energy_above_hull_meV_per_atom": 0, "magnetic_order": "none"}, "notes_on_the_results": {"notes": ["Among the atoms of N, Vzz lies along 2 different directions.", "By Löwdin's projections, N's p orbital along the axis of Vzz holds 1.42 electrons, and the two across it 1.37 each on average. These counts move charge from anions to cations, so they compare only between sites with like neighbours, and to about 0.03 electron. In our tests an imbalance of under 0.2 electron followed the gradient poorly.", "Where the asymmetry is near 1, Vzz's sign and axis say little."]}, "run_times": {"this_property": ["r²SCAN single point with electric field gradients (10 atoms, 300 k-points): 12 s on 4 vCPUs (AMD EPYC).", "r²SCAN single point (10 atoms, 300 k-points): 14 s on 4 vCPUs (AMD EPYC).", "Together these used 1.7 vCPU-minutes."]}}